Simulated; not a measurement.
{"formula": "SrAg2SnF8", "space_group": "P2/m", "property": "lattice thermal conductivity", "of": {"temperature_K": 600}, "method": {"name": "the phonons' Boltzmann equation with three-phonon, four-phonon and isotope scattering, and wave-like tunnelling between branches, on forces from r²SCAN", "program": "The DFT code, phono3py 4.13 and FourPhonon 1.3, with our own scripts for the force constants", "known_error": "In our tests near 300 K, some in PBEsol, crystals that were too anharmonic for this method or had imaginary modes came out at 0.3 to 4 times the measured value."}, "notes": ["The crystal is taken as perfectly ordered, and any mixing of its elements on one kind of site, as in a solid solution, would usually lower the conductivity, and greatly if their masses differ widely.", "An element's sites are numbered in the order in which the structure lists them.", "Wavevectors q are in the reciprocal axes of the conventional cell.", "The values leave out spin–orbit coupling.", "The remaining notes are on the crystal's structure and ground state.", "r²SCAN puts Cu's and Ag's filled d levels too high, so such a compound's gap is typically 1 to 2 eV too narrow, and can close."], "caution": "Some of these results are doubtful; see the notes after them.", "values": {"conductivity_W_per_m_K": null}, "structure": {"cell": {"a": 4.256, "b": 7.567, "c": 5.656, "beta": 96.45}, "sites": [["Ag", "2i", 0, 0.2464, 0], ["Sr", "1g", 0.5, 0, 0.5], ["Sn", "1h", 0.5, 0.5, 0.5], ["F", "2m", -0.0111, 0, 0.2589], ["F", "2n", 0.0966, 0.5, 0.2908], ["F", "4o", 0.4068, 0.2976, 0.7081]], "relaxed_in": "r²SCAN", "starting_structure": "a calculated one from the Alexandria database"}, "ground_state": {"method": "r²SCAN", "program": "dft", "energy_above_hull_meV_per_atom": 55, "magnetic_order": "none"}, "notes_on_the_results": {"notes": ["The conductivity isn't settled, since in displacements as large as thermal motion's at 600 K the cubic forces are 30.0% of the harmonic ones, and we trust force constants of the lattice at rest only up to 30%. The fitted force constants give no imaginary phonon.", "Its phonons' widths are on average 25.3% of their frequencies, counting none as over 100%, where we trust this perturbation theory only up to 8%. Without four-phonon scattering, whose calculated rates are unsure once they are so high, the mean width would be 14.9%. The solution itself came to 0.67 W/(m K), as a mean over directions. That and the figures below may be far off, and count as no values. In our tests, crystals that were too anharmonic mostly came out at 0.4 to 0.9 times their measured conductivities, but CuI at 4 times. The force constants were fitted to the forces in 118 randomly displaced supercells, with Born charges found by perturbation theory with r²SCAN.", "By direction, the solution came to 0.70 W/(m K) along a, 0.68 along b and 0.64 along c, and its principal values are 0.59, 0.68 and 0.74. The lowest lies 29° from the normal to a and b.", "The heat capacity is 2.65 MJ/(m³ K). In displacements as large as classical thermal motion's, the cubic forces are 30% of the harmonic ones. The strongest bonds set that figure, which says little of a loosely held atom. Over all the modes, most of which carry little heat, the phonons' widths are on average 25.3% of their frequencies, and would be 14.9% without four-phonon scattering. Four-phonon collisions make 38% of the scattering of those that carry the heat.", "Half of the heat is carried by phonons below 51 cm⁻¹, and nine tenths below 281, in a spectrum that reaches 583 and whose widest gap runs from 341 to 432. Half is carried by free paths of over 0.55 nm, in modes that hold 3.1% of the heat capacity. Half is carried by phonons that are faster than 1.6 km/s, and half by those that live longer than 0.41 ps. These medians follow whichever modes still carry the heat, so more scattering can raise them.", "By frequency, in steps of 50 cm⁻¹ from zero, the shares of the heat are 50, 17, 10, 7, 4, 6 and 3%, with 5% above 350. By branch, counted from the lowest at each wavevector, the first 6 carry 16, 21, 14, 4, 2 and 3%, and the other 30 together 41%.", "These are the 8 modes with the largest shares of the heat on this mesh of 693 wavevectors, each with its number of equivalent wavevectors, its frequency, speed and lifetime, and their joint share: branch 3 at q = (0, 1/7, 0), ×2, 29 cm⁻¹, 4.4 km/s, 3.2 ps, 3.2%; branch 2 at q = (1/11, 0, 0), ×2, 14 cm⁻¹, 1.9 km/s, 14 ps, 3.1%; branch 2 at q = (0, 1/7, 0), ×2, 13 cm⁻¹, 2.0 km/s, 11 ps, 2.3%; branch 3 at q = (1/11, 1/7, 0), ×4, 35 cm⁻¹, 3.3 km/s, 1.9 ps, 2.1%; branch 3 at q = (0, 0, 1/9), ×2, 25 cm⁻¹, 3.8 km/s, 2.6 ps, 2.1%; branch 2 at q = (0, 1/7, 1/9), ×4, 20 cm⁻¹, 2.0 km/s, 5.0 ps, 2.0%; branch 1 at q = (0, 1/7, 1/9), ×4, 15 cm⁻¹, 1.6 km/s, 5.4 ps, 1.4%; branch 3 at q = (0, 1/7, 1/9), ×4, 36 cm⁻¹, 3.9 km/s, 0.80 ps, 1.2%. The modes nearest Γ also stand for the longer waves that the mesh misses, so their shares, and those of the lowest frequencies, depend on the mesh. The four-phonon rates are sampled at random, so the lifetime and share of a mode that is scattered mostly that way can be far off.", "It would be 24% higher without four-phonon scattering, the same with one isotope of each element, and the same by relaxation times, which treat every collision as resisting the flow. Tunnelling between modes gives 68% of it, or 0.46 W/(m K), which is left out of the shares of the heat above. Our own correction for the longest sound waves, which phono3py's mesh samples poorly, gives 4% of the conductivity. In grains of 100 nm, whose walls scatter every phonon, it is 0.66 W/(m K), or 99% as much. That includes 0.46 W/(m K) of tunnelling, which was calculated again with the walls' scattering added to the modes' widths. Of the heat in those grains, tunnelling aside, half is carried below 55 cm⁻¹ and nine tenths below 284, and the lowest three branches carry 48%. With tunnelling, the conductivity within such a grain is 0.69 W/(m K) along a, 0.67 along b and 0.63 along c. Tunnelling isn't calculated again for the mean values without four-phonon scattering and with one isotope of each element, but is held at 0.46 W/(m K).", "By the fitted force constants, the lowest optical mode at Γ is 45 cm⁻¹, moving the atoms mostly along a, with 99% of its kinetic energy on Ag; and the lowest mode of the waves that double the cell, at q = (1/2, 0, 1/2), is 19 cm⁻¹, with 56% of its kinetic energy on Ag, 22% on Sn and 13% on F (10% on F3). Under 40 cm⁻¹ the fit can be off by tens of cm⁻¹, and can hide a weak instability. A mode can be low because its atoms are heavy, so these shares needn't show which atom is held most loosely.", "At 600 K its phonons are strongly damped. Heat then also shifts their frequencies, which is left out, and can change the value by a third or more.", "A separate calculation of its harmonic spectrum, by frozen waves, found no imaginary mode at its own wavevectors."]}, "run_times": {"this_property": ["Drawing of randomly displaced supercells: 2 s on 4 vCPUs (AMD EPYC).", "r²SCAN single point, 100 runs: from 6 s (48 atoms, 2×2×2 k-mesh) to 34 s (60 atoms, 3×3×3 k-mesh) on 16 vCPUs, summing to 20 min.", "r²SCAN single point, 22 runs (36 atoms, 12 k-points): 16 to 29 s each on 4 vCPUs, summing to 7.5 min.", "r²SCAN DFPT permittivity and Born charges with their ground state (12 atoms, 84 k-points, further k-points of its own for the field's response): 46 s on 16 vCPUs (AMD EPYC).", "phono3py and FourPhonon, phonon Boltzmann transport with three-phonon scattering and randomly sampled four-phonon processes, after a fit of force constants to given forces (12 atoms, 693 three-phonon q-points): 5.3 min on 16 vCPUs (Intel Xeon).", "Together these used 7.6 vCPU-hours."]}}